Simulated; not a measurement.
{"formula": "Tl2CeO2F2", "space_group": "I4/mmm", "property": "refractive index and optical absorption", "method": {"name": "r²SCAN by independent particles, moved to HSE06's gap, without excitons, local fields, phonons or spin–orbit coupling", "program": "dft", "known_error": "In our tests on 54 crystals with direct gaps over 1.2 eV, it missed the refractive index measured below the gap by 3% on average, while Abbe numbers were about a quarter too high, and absorption near the edge was often only half the measured."}, "notes": ["If p, d or f levels of Tl form a band edge, spin–orbit coupling mixes them, which can brighten a weak or forbidden transition, though not one that parity forbids, and can shrink the spread between polarisations. r²SCAN misplaces the f levels of Ce, so the transitions from or to them are unreliable.", "The onsets share the error of HSE06's gap. In our three tests on gaps that end in an empty f level, HSE06 without spin–orbit coupling lay 0 to 1.1 eV above the measured optical gap.", "In our tests on five halides of Tl or Pb, HSE06's gap with the coupling was 0.4 to 1.0 eV narrower than the measured one.", "The remaining notes are on the crystal's structure and ground state.", "The gap in r²SCAN is typically 20 to 30% too narrow, by our tests.", "With spin–orbit coupling a gap in r²SCAN is usually too narrow, so it needn't be nearer the real one than the gap without."], "caution": "Some of these results are doubtful; see the notes after them.", "values": {"refractive_index_at_long_wavelengths": 2.03, "electronic_permittivity": 4.13, "refractive_index_at_589_nm": 2.1, "refractive_index_at_589_nm_by_polarisation": {"across c": 2.15, "along c": 1.99}, "birefringence_at_long_wavelengths": 0.141, "birefringence_at_589_nm": 0.164, "abbe_number": 21, "onset_of_direct_absorption_at_1_per_μm_eV": 4.02, "onset_above_band_gap_eV": 0.41, "onset_of_direct_absorption_at_10_per_μm_eV": 4.21, "direct_absorption_at_589_nm_per_μm": 0, "efficiency_of_an_ideal_solar_cell_0.5_μm_thick_by_direct_absorption_percent": 0.0}, "structure": {"cell": {"a": 4.39, "c": 14.311}, "sites": [["Tl", "4e", 0, 0, 0.3552], ["Ce", "2a", 0, 0, 0], ["O", "4c", 0, 0.5, 0], ["F", "4e", 0, 0, 0.1603]], "relaxed_in": "r²SCAN", "starting_structure": "a calculated one from the Alexandria database"}, "ground_state": {"method": "r²SCAN", "program": "dft", "energy_above_hull_meV_per_atom": 119, "magnetic_order": "none"}, "notes_on_the_results": {"notes": ["Every transition is moved up by 1.42 eV, which makes the least direct gap 3.75 eV, as in HSE06. The band gap in HSE06 is 3.61 eV, and without phonons nothing is absorbed between the two.", "The transition across r²SCAN's least direct gap, at Γ, is forbidden or nearly so: its Kane energy 2|p|²/m is under 0.01 eV. The first transition at that point whose mean Kane energy is 1 eV or more lies 1.60 eV higher.", "Some polarisation reaches 1 per μm at 4.01 eV, and at 4.14 eV all of them do, a spread of 0.13 eV. By axis, it is first reached at 4.01 eV across c and 4.14 eV along c.", "Up to 11 eV, the mean ε₂, smoothed by 0.1 eV, has 5 peaks, of which the lowest in energy and the most prominent are 7.6 at 5.5 eV, 6.2 at 6.6 eV, 5.7 at 8.8 eV and 4.1 at 10.4 eV.", "Spin–orbit coupling, which is left out, narrows the least direct gap by 0.07 eV, and may move the onsets by as much."]}, "run_times": {"this_property": ["HSE06 single point with band energies (7 atoms, 64 k-points, bands at 4 k-points): 35 s on 16 vCPUs (Intel Xeon).", "r²SCAN single point with independent-particle optics (7 atoms, 147 k-points, 72 bands, k·p interpolation between the k-points): 38 s on 4 vCPUs (Intel Xeon).", "r²SCAN single point with independent-particle optics (7 atoms, 147 k-points, 1 k-point for the optics, 24 empty bands): 13 s on 4 vCPUs (Intel Xeon).", "Together these used 13 vCPU-minutes."]}}